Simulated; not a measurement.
{"material": "Cu₂As on ZnO(000-1)", "family": "contacts to zinc oxide and gallium oxide", "design": {"semiconductor": "ZnO", "face": "(000-1)", "contact": "Cu2As"}, "name": "Cu₂As on ZnO(000-1)", "semiconductor": "ZnO", "semiconductor_face": "(000-1)", "contact": "Cu2As", "contact_structure": "relaxed from COD 1527863", "contact_space_group": "P4/nmm", "spin": "none, so any magnetic order is left out", "terminating_element": null, "segregated_element": null, "method": "Periodic cells of alternating semiconductor and contact, each with two interfaces and its own orientation of the contact, which takes the strain. The learned potential PET-MAD chose each cell's endings and arrangement. Our DFT code then relaxed all but the semiconductor's middle in r²SCAN (PAW, 480 eV). A barrier joins r²SCAN's Fermi level to the bulk's HSE06 band edges through the electrostatic potential in that middle, with spin–orbit coupling in the valence edge. It is the named face's, and the interface energy is the mean of that face's and the opposite one's. The interface energy is against the bulk semiconductor and the strained contact, whose strain energy is the learned potential's, at the chemical potentials given, which are in the middle of any range that is left free, and against the pure element for any added atoms. That with no reservoir has each cell at the potentials that favour it least, of those that the two crystals allow. A relaxation has settled once its forces are under 0.12 eV/Å and the next step promises under 0.03 eV, or once they are under 0.35 eV/Å and two steps have gained under 0.03 eV.", "check_against_measurements": {"summary": "This method failed its comparison with measurements on such contacts. Against published electron barriers of 28 contacts on ZnO and β-Ga₂O₃, it was 0.57 eV off (root mean square), and 0.28 eV too low on average. The difference between two contacts was 0.75 eV off, which is worse than the 0.25 eV of predicting none, as it makes barriers vary with the metal far more than measured ones do. Compounds and interface energies are unchecked. That comparison came before the search was made to favour stoichiometric faces, and a rerun of most of its cases was still worse than predicting none. The calculated gaps of ZnO and β-Ga₂O₃ are only 2.50 and 4.19 eV, against a measured 3.35 (as quoted in Allen's thesis, University of Canterbury, 2008) and 4.88 (as quoted by Mock et al., Physical Review B 96, 245205, 2017), so hole barriers are probably too low. So these values are this method's, and aren't known to be a real contact's.", "properties": {}}, "notes": ["with one cell, the barrier is that of the arrangement found, and another search could give a different one", "on this polar face the barrier is rough, as the potential's slope in the semiconductor's middle is followed in a straight line to the face", "arsenic's chemical potential is against its layers as r²SCAN relaxed them, which lie much further apart than in grey arsenic", "every interface is clean and at 0 K; the search lets the outer 3 to 4 Å of each crystal mix, which for a reactive metal can take up most or all of the contact, as that may be only 11 Å thick", "the search is short and can miss the lowest arrangement, and the barriers have no image lowering or band bending", "the k-mesh is shifted to leave out the zone's centre, so states at a band's very edge aren't sampled; a negative barrier means that the Fermi level lies in the band, and its size is rough", "VASP supplied the band edges' small steps from the k-mesh to the true extrema, and the spin–orbit shift", "in choosing the cells, any more or less O than a stoichiometric face has was priced at whichever end of the semiconductor's range of chemical potentials favours it least", "the search could add or remove outer atoms, so the element that meets the contact needn't be the one that usually ends this face"], "electron_barrier_eV": 0.67, "hole_barrier_eV": 1.82, "hse06_band_gap_eV": 2.5, "interface_energy_J_per_m2": 0.87, "interface_energy_with_no_reservoir_J_per_m2": 0.87, "values_are": "means over the cells", "cells_without_a_result": 0, "barrier_standard_error_eV": 0.27, "barrier_standard_error_is": "from the 0.27 eV by which such a contact's cells usually scatter", "chemical_potentials_against_the_elements_eV": {"Zn": -1.64, "O": -1.64, "Cu": 0.01, "As": 0.01}, "cells": [{"contact_face": "(001)", "contact_strains_percent": [5.0, 1.0], "area_angstrom2": 45.4, "formula": "As15Cu30O45Zn45", "electron_barrier_eV": 0.67, "hole_barrier_eV": 1.82, "interface_energy_J_per_m2": 0.87, "rough_electron_barrier_at_the_opposite_face_eV": -0.42, "k_mesh": [6, 4, 1], "largest_force_eV_per_angstrom": 0.041, "relaxation_settled": true, "thickest_mixed_layer_angstrom": 0.0, "contact_atoms": 45, "contact_atoms_over_3.6_angstrom_from_the_semiconductors": 35, "structure_from_the_learned_potential": {"lattice_angstrom": [[4.858, 2.805, 0.0], [-6.478, 5.61, 0.0], [-1.246, 2.543, 38.558]], "species": ["As", "As", "As", "Cu", "Cu", "Cu", "Cu", "Cu", "Cu", "As", "Cu", "As", "As", "Zn", "Zn", "Zn", "Zn", "Zn", "O", "O", "O", "O", "O", "Zn", "Zn", "Zn", "Zn", "Zn", "O", "O", "O", "O", "O", "Zn", "Zn", "Zn", "Zn", "Zn", "O", "O", "O", "O", "O", "Zn", "Zn", "Zn", "Zn", "Zn", "O", "O", "O", "O", "O", "Zn", "Zn", "Zn", "Zn", "Zn", "O", "O", "O", "O", "O", "Zn", "Zn", "Zn", "Zn", "Zn", "O", "O", "O", "O", "O", "Zn", "Zn", "Zn", "Zn", "Zn", "O", "O", "O", "O", "O", "Zn", "Zn", "Zn", "Zn", "Zn", "O", "O", "O", "O", "O", "Zn", "Zn", "Zn", "Zn", "Zn", "O", "O", "O", "O", "O", "Cu", "Cu", "Cu", "Cu", "Cu", "As", "As", "As", "Cu", "Cu", "Cu", "Cu", "Cu", "Cu", "As", "As", "As", "Cu", "Cu", "Cu", "Cu", "Cu", "Cu", "As", "As", "As", "Cu", "Cu", "Cu", "Cu", "Cu", "Cu"], "cartesian_positions_angstrom": [[-0.677, 7.135, -16.349], [-1.7, 3.329, -16.288], [2.005, 2.536, -16.279], [-4.928, 6.261, -14.782], [-3.559, 3.883, -14.791], [-2.623, 7.646, -14.735], [-1.205, 5.183, -14.744], [2.608, 4.337, -14.573], [0.171, 2.959, -14.579], [-3.094, 5.729, -13.26], [-0.643, 7.151, -13.213], [-0.275, 0.962, -13.159], [0.653, 4.954, -13.168], [0.006, 5.645, -10.874], [0.02, 0.004, -10.882], [-3.22, 5.631, -10.816], [-1.649, 2.785, -10.494], [1.579, 2.799, -10.48], [-1.588, 6.575, -10.151], [-3.247, 3.772, -10.116], [-4.847, 6.532, -10.113], [-0.04, 3.762, -10.094], [3.228, 3.71, -10.092], [-1.615, 6.554, -8.156], [-3.263, 3.763, -8.107], [-4.856, 6.518, -8.104], [-0.013, 3.772, -8.06], [3.255, 3.723, -8.059], [1.608, 2.799, -7.537], [-1.636, 2.808, -7.536], [-3.222, 5.625, -7.518], [-1.612, 8.406, -7.504], [-0.008, 5.631, -7.506], [-3.235, 5.615, -5.518], [-1.627, 2.807, -5.519], [-0.004, 5.618, -5.506], [0.002, -0.004, -5.505], [1.615, 2.801, -5.52], [1.62, 0.938, -4.921], [-3.239, 3.744, -4.921], [-1.62, 6.547, -4.911], [3.234, 3.742, -4.928], [-0.004, 3.74, -4.929], [1.619, 0.935, -2.929], [-3.239, 3.74, -2.929], [-1.619, 6.545, -2.929], [3.239, 3.74, -2.929], [0.0, 3.74, -2.929], [-3.239, 5.61, -2.296], [-1.619, 2.805, -2.296], [0.0, 5.61, -2.296], [0.0, 0.0, -2.296], [1.619, 2.805, -2.296], [-3.239, 5.61, -0.316], [-1.619, 2.805, -0.316], [0.0, 5.61, -0.316], [0.0, 0.0, -0.316], [1.619, 2.805, -0.316], [1.619, 0.935, 0.316], [-3.239, 3.74, 0.316], [-1.619, 6.545, 0.316], [3.239, 3.74, 0.316], [0.0, 3.74, 0.316], [1.619, 0.935, 2.296], [-3.239, 3.74, 2.296], [-1.619, 6.545, 2.296], [3.239, 3.74, 2.296], [0.0, 3.74, 2.296], [-3.239, 5.61, 2.929], [-1.619, 2.805, 2.929], [0.0, 5.61, 2.929], [0.0, 0.0, 2.929], [1.619, 2.805, 2.929], [-3.243, 5.612, 4.912], [-1.619, 2.796, 4.906], [-0.004, 5.606, 4.907], [0.002, -0.003, 4.904], [1.624, 2.794, 4.912], [1.613, 0.928, 5.553], [-3.239, 3.737, 5.519], [-1.62, 6.546, 5.538], [3.243, 3.733, 5.541], [0.001, 3.735, 5.523], [0.009, 3.73, 7.493], [-3.235, 3.738, 7.488], [3.258, 3.722, 7.515], [-1.62, 6.554, 7.513], [-4.887, 6.521, 7.536], [-1.617, 2.801, 8.119], [1.626, 2.796, 8.125], [0.005, 5.603, 8.114], [-3.238, 5.606, 8.121], [-1.634, 8.396, 8.225], [-1.619, 2.834, 10.076], [1.67, 2.802, 10.086], [0.034, 5.591, 10.071], [-3.218, 5.626, 10.08], [-1.658, 8.366, 10.235], [-4.855, 6.537, 10.686], [-3.247, 3.758, 10.714], [0.027, 3.717, 10.696], [3.222, 3.789, 10.79], [-1.591, 6.463, 10.791], [2.84, 4.459, 12.603], [-4.875, 6.492, 12.6], [-1.284, 5.649, 12.58], [-3.612, 4.173, 12.6], [0.231, 3.332, 12.588], [-1.697, 3.669, 13.996], [-0.631, 7.47, 14.053], [2.056, 2.762, 14.077], [0.8, 5.174, 14.208], [-0.174, 1.417, 14.246], [-2.966, 6.339, 14.217], [1.981, 2.602, 16.449], [-0.383, 7.359, 16.427], [-1.644, 3.636, 16.414], [-3.025, 5.886, 16.589], [0.742, 5.001, 16.604], [-0.318, 1.275, 16.617], [-2.48, 7.783, 18.077], [-3.537, 4.053, 18.258], [0.185, 3.128, 18.207], [-4.911, 6.39, 18.213], [-1.129, 5.479, 18.187], [2.622, 4.54, 18.136], [2.122, 2.671, 19.744], [-0.623, 7.349, 19.783], [-1.662, 3.584, 19.803], [-2.973, 6.03, 19.883], [0.76, 4.957, 19.895], [-0.418, 1.193, 19.831], [2.264, 2.746, 22.123], [-0.477, 7.33, 22.194], [-1.612, 3.676, 22.208]]}, "structure_relaxed_in_r2scan": {"lattice_angstrom": [[4.858, 2.805, 0.0], [-6.478, 5.61, 0.0], [-1.24, 2.544, 38.604]], "species": ["As", "As", "As", "Cu", "Cu", "Cu", "Cu", "Cu", "Cu", "As", "Cu", "As", "As", "Zn", "Zn", "Zn", "Zn", "Zn", "O", "O", "O", "O", "O", "Zn", "Zn", "Zn", "Zn", "Zn", "O", "O", "O", "O", "O", "Zn", "Zn", "Zn", "Zn", "Zn", "O", "O", "O", "O", "O", "Zn", "Zn", "Zn", "Zn", "Zn", "O", "O", "O", "O", "O", "Zn", "Zn", "Zn", "Zn", "Zn", "O", "O", "O", "O", "O", "Zn", "Zn", "Zn", "Zn", "Zn", "O", "O", "O", "O", "O", "Zn", "Zn", "Zn", "Zn", "Zn", "O", "O", "O", "O", "O", "Zn", "Zn", "Zn", "Zn", "Zn", "O", "O", "O", "O", "O", "Zn", "Zn", "Zn", "Zn", "Zn", "O", "O", "O", "O", "O", "Cu", "Cu", "Cu", "Cu", "Cu", "As", "As", "As", "Cu", "Cu", "Cu", "Cu", "Cu", "Cu", "As", "As", "As", "Cu", "Cu", "Cu", "Cu", "Cu", "Cu", "As", "As", "As", "Cu", "Cu", "Cu", "Cu", "Cu", "Cu"], "cartesian_positions_angstrom": [[-0.653, 7.135, -16.343], [-1.7, 3.346, -16.32], [2.025, 2.536, -16.313], [-4.908, 6.292, -14.782], [-3.516, 3.879, -14.776], [-2.629, 7.667, -14.741], [-1.197, 5.167, -14.752], [2.616, 4.352, -14.588], [0.186, 2.955, -14.587], [-3.078, 5.742, -13.269], [-0.634, 7.155, -13.232], [-0.271, 0.966, -13.156], [0.662, 4.95, -13.167], [0.008, 5.636, -10.88], [0.02, -0.001, -10.884], [-3.216, 5.628, -10.834], [-1.648, 2.775, -10.542], [1.575, 2.795, -10.529], [-1.585, 6.569, -10.146], [-3.241, 3.765, -10.115], [-4.844, 6.53, -10.111], [-0.041, 3.75, -10.096], [3.222, 3.704, -10.095], [-1.614, 6.552, -8.174], [-3.259, 3.76, -8.129], [-4.855, 6.519, -8.124], [-0.015, 3.767, -8.086], [3.252, 3.719, -8.085], [1.605, 2.797, -7.521], [-1.636, 2.802, -7.52], [-3.222, 5.622, -7.508], [-1.612, 8.405, -7.495], [-0.006, 5.627, -7.498], [-3.233, 5.614, -5.528], [-1.626, 2.806, -5.527], [-0.002, 5.617, -5.517], [0.003, -0.004, -5.515], [1.615, 2.801, -5.528], [1.622, 0.935, -4.909], [-3.239, 3.744, -4.909], [-1.62, 6.545, -4.901], [3.235, 3.739, -4.915], [-0.004, 3.74, -4.915], [1.619, 0.935, -2.929], [-3.239, 3.74, -2.929], [-1.619, 6.545, -2.929], [3.239, 3.74, -2.929], [0.0, 3.74, -2.929], [-3.239, 5.61, -2.296], [-1.619, 2.805, -2.296], [0.0, 5.61, -2.296], [0.0, 0.0, -2.296], [1.619, 2.805, -2.296], [-3.239, 5.61, -0.316], [-1.619, 2.805, -0.316], [0.0, 5.61, -0.316], [0.0, 0.0, -0.316], [1.619, 2.805, -0.316], [1.619, 0.935, 0.316], [-3.239, 3.74, 0.316], [-1.619, 6.545, 0.316], [3.239, 3.74, 0.316], [0.0, 3.74, 0.316], [1.619, 0.935, 2.296], [-3.239, 3.74, 2.296], [-1.619, 6.545, 2.296], [3.239, 3.74, 2.296], [0.0, 3.74, 2.296], [-3.239, 5.61, 2.929], [-1.619, 2.805, 2.929], [0.0, 5.61, 2.929], [0.0, 0.0, 2.929], [1.619, 2.805, 2.929], [-3.242, 5.613, 4.915], [-1.617, 2.797, 4.91], [-0.003, 5.607, 4.91], [0.004, -0.003, 4.907], [1.626, 2.794, 4.916], [1.614, 0.927, 5.548], [-3.237, 3.738, 5.512], [-1.619, 6.546, 5.531], [3.245, 3.733, 5.532], [0.004, 3.734, 5.516], [0.013, 3.731, 7.496], [-3.232, 3.739, 7.49], [3.263, 3.725, 7.518], [-1.617, 6.555, 7.515], [-4.884, 6.52, 7.542], [-1.614, 2.803, 8.104], [1.632, 2.797, 8.106], [0.007, 5.604, 8.098], [-3.235, 5.605, 8.107], [-1.631, 8.395, 8.212], [-1.609, 2.838, 10.08], [1.677, 2.804, 10.084], [0.038, 5.598, 10.072], [-3.216, 5.622, 10.084], [-1.655, 8.365, 10.246], [-4.853, 6.54, 10.657], [-3.241, 3.756, 10.694], [0.04, 3.72, 10.663], [3.227, 3.793, 10.767], [-1.588, 6.461, 10.772], [2.843, 4.461, 12.598], [-4.877, 6.478, 12.583], [-1.262, 5.647, 12.577], [-3.593, 4.189, 12.596], [0.224, 3.318, 12.57], [-1.683, 3.671, 14.006], [-0.621, 7.48, 14.054], [2.084, 2.74, 14.055], [0.813, 5.16, 14.198], [-0.155, 1.458, 14.261], [-2.962, 6.325, 14.216], [1.957, 2.587, 16.433], [-0.408, 7.366, 16.434], [-1.658, 3.623, 16.419], [-3.046, 5.894, 16.591], [0.728, 4.998, 16.598], [-0.334, 1.253, 16.621], [-2.498, 7.781, 18.096], [-3.542, 4.06, 18.238], [0.18, 3.116, 18.198], [-4.918, 6.397, 18.235], [-1.137, 5.478, 18.174], [2.608, 4.534, 18.142], [2.104, 2.681, 19.767], [-0.629, 7.337, 19.796], [-1.666, 3.581, 19.803], [-2.961, 6.014, 19.886], [0.727, 4.968, 19.889], [-0.438, 1.188, 19.864], [2.282, 2.756, 22.153], [-0.476, 7.354, 22.216], [-1.578, 3.674, 22.218]]}}], "run_times": ["structure search with the learned potential PET-MAD (135 atoms): 937 s on 16 vCPUs (AMD EPYC).", "r²SCAN relaxation in our DFT code (135 atoms): 242 s on 16 vCPUs (Intel Xeon).", "r²SCAN single point in our DFT code (135 atoms): 1,310 s on 16 vCPUs (Intel Xeon)."]}